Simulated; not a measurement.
{"formula": "Ni5Al3", "space_group": "Cmmm", "property": "pair of antisites", "of": {"defect": "Al and Ni on each other's sites", "charge": 0}, "method": {"name": "r²SCAN supercell, relaxed in a fixed cell", "program": "dft", "known_error": "It wasn't checked against measurement; in seven tests a larger cell changed it by up to 0.34 eV, and may change it by more where the two atoms aren't neighbours or leave their sites."}, "notes": ["Two nearby atoms of unlike elements, from among Al and Ni, were exchanged in a supercell of 64 atoms that repeats every 9.9 Å, and all atoms were relaxed in the fixed cell.", "An element's sites are numbered in the order in which the structure lists them."], "structure": {"cell": {"a": 6.593, "b": 7.385, "c": 3.726}, "sites": [["Ni", "2a", 0, 0, 0], ["Ni", "4e", 0.25, 0.25, 0], ["Ni", "4h", 0.2765, 0, 0.5], ["Al", "2b", 0.5, 0, 0], ["Al", "4j", 0, 0.2206, 0.5]], "relaxed_in": "r²SCAN", "starting_structure": "a calculated one from the Materials Project"}, "values": {"energy_to_exchange_two_nearby_atoms_eV": 0.71}, "ground_state": {"method": "r²SCAN", "program": "dft", "energy_above_hull_meV_per_atom": 0, "magnetic_order": "none"}, "notes_on_the_results": {"notes": ["The cheapest pair is Al1–Ni1 (3.30 Å), whose exchange takes 0.71 eV.", "The mean distance to the atoms that were nearest to each site goes from 2.43 to 2.47 Å with Ni on Al1's site and from 2.52 to 2.53 Å with Al on Ni1's site.", "A learned potential (PET-OMat) gave DFT its first guesses, and found no other low minimum by pushing the atoms around this pair, leaving aside any in which it goes back. Also relaxed: Al1–Ni1 (3.69 Å), 0.12 eV higher; Al2–Ni1 (2.47 Å), 0.21 eV higher; Al1–Ni2 (2.47 Å), 0.56 eV higher; Al1–Ni3 (2.38 Å), 0.75 eV higher. Further pairs were relaxed only with that potential, which puts Al2–Ni2 (2.50 Å), Al2–Ni3 (2.44 Å) and Al2–Ni3 (2.54 Å) higher, though it can misrank them."]}, "run_times": {"this_property": ["The learned potential PET-OMat, relaxations of a supercell with an antisite pair (64 atoms, 8 defect positions): 23 s on 16 vCPUs (Intel Xeon).", "r²SCAN relaxation in a fixed cell, 6 runs (64 atoms, 3×3×3 k-mesh, 4 steps): 3.1 to 9.7 min each on 16 vCPUs, summing to 33 min.", "r²SCAN single point, 13 runs: from 14 s (8 atoms, 1,728 k-points) to 14 min (64 atoms, 3×3×3 k-mesh, spin-polarised) on 16 vCPUs, summing to 1.7 h.", "r²SCAN single point (8 atoms, 216 k-points): 13 s on 4 vCPUs (AMD EPYC).", "Together these used 36 vCPU-hours.", "Its runs, timed or not, include those on the perfect crystal."]}}